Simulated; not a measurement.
{"formula": "Cu2WS4", "space_group": "P-42m", "property": "lattice thermal conductivity", "of": {"temperature_K": 300}, "method": {"name": "the phonons' Boltzmann equation with three-phonon, four-phonon and isotope scattering, and wave-like tunnelling between branches, on forces from r²SCAN+rVV10", "program": "The DFT code, phono3py 4.13 and FourPhonon 1.3, with our own scripts for the force constants", "known_error": "In our test of r²SCAN+rVV10 near 300 K on 14 crystals of layers or chains, and none of molecules, it was typically a factor of 1.4 from the measured value, and mostly too high."}, "notes": ["The crystal is taken as perfectly ordered, and any mixing of its elements on one kind of site, as in a solid solution, would usually lower the conductivity, and greatly if their masses differ widely.", "The conductivity is a mean over directions, for the perfect lattice as it is at 0 K, whether or not that survives to this temperature.", "The force constants were fitted to the forces in 148 randomly displaced supercells, with Born charges found by perturbation theory with r²SCAN.", "Across weak bonds the value is the least sure: in three layered crystals, other random supercells moved it by 11 to 24%, and the ratio of the best direction to the worst by up to 37%.", "The strongest bonds set the cubic forces' share, which says little of a loosely held atom.", "The carriers' medians are weighted by the heat that each mode carries, and that of the free path needn't be the product of the other two. These medians follow whichever modes still carry the heat, so more scattering can raise them.", "The carriers' speed along a direction is only its part that way, and the figures that name no direction are of the mean.", "Branches are counted from the lowest at each wavevector.", "The phonons' mesh has 1,573 wavevectors, and a listed mode's share of the heat is that of all its equivalent wavevectors together. The modes nearest Γ also stand for the longer waves that the mesh misses, so their shares, and those of the lowest frequencies, depend on the mesh.", "Tunnelling between branches is in the conductivity, and is left out of the shares of the heat and of the medians.", "The grains' walls are taken to scatter every phonon. The values by axis within one grain have the bulk crystal's tunnelling.", "Wavevectors q are in the reciprocal axes of the conventional cell.", "The values leave out spin–orbit coupling.", "The remaining notes are on the crystal's structure and ground state.", "r²SCAN+rVV10 puts Cu's and Ag's filled d levels too high, so such a compound's gap is typically 0.6 to 1.1 eV too narrow, and can close."], "caution": "The crystal's structure or ground state is in some doubt; see the notes after the results.", "values": {"conductivity_W_per_m_K": 7.5, "conductivity_by_axis_W_per_m_K": {"a": 10, "b": 10, "c": 1.7}, "isotopically_pure_conductivity_W_per_m_K": 7.5, "conductivity_in_100_nm_grains_W_per_m_K": 4.5, "conductivity_by_axis_within_one_100_nm_grain_W_per_m_K": {"a": 6.3, "b": 6.3, "c": 0.95}, "frequency_below_which_heat_is_carried_in_100_nm_grains_cm-1": {"50%": 55, "90%": 111}, "percent_of_heat_by_the_lowest_three_branches_in_100_nm_grains": 71, "lattice_thermal_diffusivity_mm2_per_s": 4.4, "isochoric_heat_capacity_MJ_per_m3_K": 1.71, "heat_carriers": {"median_free_path_nm": 54, "median_speed_km_per_s": 2.3, "median_lifetime_ps": 23, "percent_of_heat_capacity_that_carries_half_the_heat": 2.1}, "heat_carriers_along_the_best_direction": {"median_speed_km_per_s": 2.0, "median_lifetime_ps": 22, "percent_of_heat_capacity_that_carries_half_the_heat": 1.2}, "heat_carriers_along_the_worst_direction": {"median_speed_km_per_s": 1.1, "median_lifetime_ps": 38, "percent_of_heat_capacity_that_carries_half_the_heat": 0.35}, "frequency_below_which_heat_is_carried_cm-1": {"50%": 44, "90%": 108}, "percent_of_heat_by_frequency_cm-1": {"0 to 20": 8, "20 to 40": 36, "40 to 60": 28, "60 to 80": 10, "80 to 100": 7, "100 to 120": 7, "over 120": 4}, "percent_of_heat_by_branch": {"1": 17, "2": 31, "3": 32, "4": 3, "5": 8, "6": 6, "7 to 21": 4}, "modes_that_carry_the_most_heat": [{"branch": 3, "at": "q = (1/11, 0, 1/13)", "equivalent_wavevectors": 8, "frequency_cm-1": 29, "speed_km_per_s": 4.6, "lifetime_ps": 71, "percent_of_heat": 4.5}, {"branch": 3, "at": "q = (1/11, 0, 0)", "equivalent_wavevectors": 4, "frequency_cm-1": 28, "speed_km_per_s": 4.8, "lifetime_ps": 89, "percent_of_heat": 3.8}, {"branch": 2, "at": "q = (1/11, 0, 0)", "equivalent_wavevectors": 4, "frequency_cm-1": 11, "speed_km_per_s": 2.0, "lifetime_ps": 300, "percent_of_heat": 2.1}, {"branch": 3, "at": "q = (1/11, 1/11, 1/13)", "equivalent_wavevectors": 8, "frequency_cm-1": 34, "speed_km_per_s": 3.9, "lifetime_ps": 46, "percent_of_heat": 1.9}, {"branch": 2, "at": "q = (1/11, 1/11, 1/13)", "equivalent_wavevectors": 8, "frequency_cm-1": 27, "speed_km_per_s": 3.0, "lifetime_ps": 68, "percent_of_heat": 1.7}, {"branch": 3, "at": "q = (1/11, 0, 2/13)", "equivalent_wavevectors": 8, "frequency_cm-1": 32, "speed_km_per_s": 3.9, "lifetime_ps": 43, "percent_of_heat": 1.6}, {"branch": 3, "at": "q = (1/11, 1/11, 0)", "equivalent_wavevectors": 4, "frequency_cm-1": 33, "speed_km_per_s": 4.0, "lifetime_ps": 64, "percent_of_heat": 1.6}, {"branch": 2, "at": "q = (2/11, 1/11, 1/13)", "equivalent_wavevectors": 16, "frequency_cm-1": 35, "speed_km_per_s": 3.3, "lifetime_ps": 28, "percent_of_heat": 1.4}], "heat_capacity_weighted_anharmonic_linewidth_percent_of_frequency": 1.5, "cubic_forces_at_classical_thermal_displacements_percent_of_harmonic": 17, "four_phonon_percent_of_heat_carrying_phonons_scattering": 10, "tunnelling_percent_of_conductivity": 2}, "structure": {"cell": {"a": 5.384, "c": 5.188}, "sites": [["Cu", "2e", 0.5, 0, 0], ["W", "1a", 0, 0, 0], ["S", "4n", 0.2394, 0.2394, 0.2487]], "relaxed_in": "r²SCAN+rVV10", "starting_structure": "a calculated one from the Materials Project"}, "ground_state": {"method": "r²SCAN+rVV10", "program": "dft", "energy_above_hull_meV_per_atom": 46, "magnetic_order": "none"}, "notes_on_the_results": {"notes": ["The conductivity would be 13% higher without four-phonon scattering, and 5% lower in the relaxation-time approximation.", "Our own correction for the longest sound waves, which phono3py's mesh samples poorly, gives 8% of the conductivity.", "By the fitted force constants, the lowest optical mode at Γ is 94 cm⁻¹, moving the atoms mostly along c, with 82% of its kinetic energy on Cu and 18% on S; and the lowest mode of the waves that double the cell, at Z, is 29 cm⁻¹, moving the atoms mostly perpendicular to c, with 41% of its kinetic energy on W, 32% on Cu and 28% on S. Under 40 cm⁻¹ the fit can be off by tens of cm⁻¹, and can hide a weak instability.", "A separate calculation of its harmonic spectrum, by frozen waves, found no imaginary mode at its own wavevectors.", "The remaining notes are on the crystal's structure and ground state.", "Another structure of this formula, a measured one (COD 7117863) in space group I-42m, lies 7 meV per atom below the crystal."]}, "run_times": {"this_property": ["Drawing of randomly displaced supercells: 1 s on 4 vCPUs (AMD EPYC).", "r²SCAN+rVV10 single point, 116 runs: from 8 s (28 atoms, 12 k-points) to 18 s (35 atoms, 9 k-points) on 16 vCPUs (AMD EPYC), summing to 23 min.", "r²SCAN+rVV10 single point, 36 runs (21 atoms): from 14 s (9 k-points) to 22 s (18 k-points) on 4 vCPUs (AMD EPYC), summing to 12 min.", "r²SCAN DFPT permittivity and Born charges with their ground state (7 atoms, 96 k-points, further k-points of its own for the field's response): 28 s on 4 vCPUs (AMD EPYC).", "phono3py and FourPhonon, phonon Boltzmann transport with three-phonon scattering and randomly sampled four-phonon processes, after a fit of force constants to given forces (7 atoms, 1,573 three-phonon q-points): 3.7 min on 16 vCPUs (AMD EPYC).", "Together these used 7.9 vCPU-hours."]}}